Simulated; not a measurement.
{"formula": "Au2TiSn", "space_group": "P4/mmm", "property": "plasma frequency and Fermi velocity", "method": {"name": "r²SCAN", "program": "The DFT code and BoltzTraP2 26.3.1", "known_error": "In our tests on 28 metals, its plasma frequencies missed the measured ones by 13% in the median and were mostly too high, most of all in the magnets Fe and FeSn, at 1.7 and 2.6 times the measured."}, "notes": ["BoltzTraP2 interpolated the bands from 330 irreducible k-points. The sums over the Fermi surface are at 300 K, without spin–orbit coupling. The plasma frequency is Drude's, unscreened. All electrons are taken to have one mean free path λ, which isn't calculated. Correlations that make electrons heavier are left out.", "These are the figures of the magnetic order that is given, and can change much with that order.", "The remaining notes are on the crystal's structure and ground state.", "r²SCAN puts grey tin, the reference for Sn, about 0.1 eV per atom too far below white tin, the metal (against the real difference in Mehl et al., arXiv:2010.07168). So a metal's formation energy can be about 0.1 eV too high for each Sn atom, as our fit to measured intermetallics also finds, with a wide scatter. That changes its energy above the hull only where elemental Sn is a competing phase.", "r²SCAN can give a metal moments that are too large, or that the real one lacks, and can choose the wrong order."], "caution": "The crystal's structure or ground state is in some doubt; see the notes after the results.", "structure": {"cell": {"a": 4.125, "c": 4.32}, "sites": [["Au", "2e", 0, 0.5, 0.5], ["Ti", "1a", 0, 0, 0], ["Sn", "1c", 0.5, 0.5, 0]], "relaxed_in": "r²SCAN", "starting_structure": "a calculated one from the Alexandria database"}, "values": {"plasma_frequency_eV": 2.63, "rms_fermi_velocity_1e5_m_per_s": 3.17, "resistivity_times_mean_free_path_1e-16_ohm_m2": 29.3, "lowest_plasma_frequency_eV": 2.44, "highest_plasma_frequency_eV": 2.97, "resistivity_times_mean_free_path_along_best_axis_1e-16_ohm_m2": 20.6, "resistivity_times_mean_free_path_along_worst_axis_1e-16_ohm_m2": 37.1}, "ground_state": {"method": "r²SCAN", "program": "dft", "energy_above_hull_meV_per_atom": 118, "magnetic_order": "antiferromagnetic"}, "notes_on_the_results": {"notes": ["The plasma frequency is 2.44 eV in the ab plane and 2.97 along c, with a root mean square of 2.63. On their own k-mesh, these sums have 0.48 states per eV and atom at the Fermi level.", "The resistivity times λ is 37.1 × 10⁻¹⁶ Ω m² in the ab plane and 20.6 along c, with a harmonic mean of 29.3.", "The remaining notes are on the crystal's structure and ground state.", "A further run with spin–orbit coupling ended with markedly other moments than the ground state's, which may or may not be the coupling's doing."]}, "run_times": {"this_property": ["r²SCAN single point with band energies, 5 runs (8 atoms, 1,568 k-points, spin-polarised): from 16 s (bands at 126 k-points) to 60 s (bands at 320 k-points) on 16 vCPUs, summing to 3.4 min.", "BoltzTraP2, band interpolation and Boltzmann transport, 3 runs (8 atoms, 12 bands): from 7 s (59 irreducible k-points) to 10 s (330 irreducible k-points) on 4 vCPUs (AMD EPYC), summing to 26 s.", "Together these used 56 vCPU-minutes."]}}